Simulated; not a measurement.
{"material": "amorphous SiO₂/largely crystalline HfO₂ with an oxide layer of 75% Mo and 25% V", "family": "dipole layers between amorphous silica and largely crystalline hafnia", "design": {"dopant": "V", "codopant": "Mo", "share": 75}, "added_cations_1e14_per_cm2": {"Mo": 5.44, "V": 1.81}, "method": "Learned potentials made this structure. NEP89 quenched the two films, and PET-MAD relaxed them, and then, with every mass set to 25 u, melted the middle of the stack at 5000 K, held it at 3200 K for 4.5 ps, cooled it to 1400 K in 9 ps and then to 100 K, and relaxed it. r²SCAN at 500 eV (PAW, Γ point, dipole correction) then relaxed it for up to 12 steps, towards 0.12 eV/Å. Atoms tagged 0 stayed where the potentials put them, and those tagged 2 moved as one body. The undoped stacks' and crystalline oxides' values were calculated beforehand in the DFT code, with the same PAW files. A threshold shift is the vacuum step of a blank, which is the same stack with a layer of HfO₂, less this stack's.", "check_against_measurements": "This method missed its check: for six elements, differences between mean shifts were 0.32 V off, where 0.25 was allowed and predicting no change gives 0.44. That supports a large change's direction, and not its size. The other quantities are unchecked. No measured shift was compared for Mo. No measured shift was compared for V.", "limits": "There is no silicon channel, gate metal or fixed charge, and the layer was put at the interface by hand. The potentials have no explicit long-range electrostatics. PET-MAD's energies favour large dipoles more than r²SCAN's do, so it probably exaggerates differences between layers. The slab's free faces can set its gap. The melt's height is fixed by an assumed volume for each oxide, which the added thickness mostly repeats.", "note": "This is one small glass. Its step scatters from glass to glass by 0.6 to 1.2 V, depending on the layer, so only the mean of many is a prediction. A state's shares are as the DFT code divides it among the atoms, and another division would give other shares.", "zero_of_the_shifts": "The blank only adds HfO₂ to HfO₂, which should shift nothing, yet its vacuum step lies 0.26 ± 0.05 V from that of the stack with no layer, for an unknown cause. So the zero of these shifts is unsure by about that much, and those from the blank were mostly more negative than the measured ones. This layer's mean shift is negative from the blank and positive from the stack with no layer, so the calculation doesn't show which way it moves a threshold.", "threshold_shift_of_all_cells_V": {"mean": -0.216, "standard_error": 0.086, "cells": 121, "mean_from_the_stack_with_no_layer": 0.033}, "r2SCAN": {"vacuum_step_hafnia_less_silica_eV": -1.041, "slab_gap_eV": 2.006, "highest_filled_state_shares": {"O": 0.96, "Si": 0.0, "Hf": 0.04, "V": 0.0, "Mo": 0.0}, "lowest_empty_state_shares": {"O": 0.38, "Si": 0.0, "Hf": 0.01, "V": 0.05, "Mo": 0.55}, "threshold_shift_V": -0.887, "largest_force_left_eV_per_angstrom": 0.085, "dopants": {"Mo": {"effective_coordination_number": 4.14, "oxygen_bond_angstrom": 1.792, "share_of_its_oxygens_on_Si": 0.05, "share_of_its_oxygens_on_Hf": 0.55}, "V": {"effective_coordination_number": 3.66, "oxygen_bond_angstrom": 1.703, "share_of_its_oxygens_on_Si": 0.38, "share_of_its_oxygens_on_Hf": 0.38}}, "Si_O_Si_bridges": 46, "oxygens_on_one_Si": 4, "O_O_bonds": 0}, "structure_from_the_learned_potentials": {"cell_angstrom": [10.5, 10.5, 31.0], "elements": "O O O O Si O O Si Si Si O O Si O O O O Si Si O O O O O Si Si O Si O O O O O Si Si Si O Si Si Si Si O O O O O O Si O O O O O O O O O O Si Si Si O O Si O O Si O O O Si O O O O O Hf O O Hf O O O O Hf O O O O O O O Hf O Hf O Hf O O Hf O O Hf Hf Hf Hf O Hf Hf O O Hf O O Hf O O O O O O Hf Hf O Hf O O O O O Hf Hf Hf O O Hf O Hf O O Hf O O O V O O O V O O O O O O O O Mo Mo O O O O O O O O O O Mo Mo Mo Mo O O", "tags": "1011010000011000100100010110010101111111100011011001010111101110100100012111122221221221111122111222111211122112121221212111211212122222122112221111111111111111111111111111111", "positions_angstrom": [[2.446, 6.746, 10.45], [8.428, 9.501, 7.619], [1.26, 2.588, 9.786], [1.064, 5.69, 13.04], [6.46, 1.243, 6.142], [6.853, 3.796, 11.812], [7.334, 5.438, 5.859], [0.918, 10.482, 6.656], [5.293, 10.36, 8.387], [8.407, 6.592, 6.317], [3.147, 2.494, 6.225], [8.916, 5.273, 12.7], [6.393, 7.946, 11.187], [2.041, 4.934, 6.195], [6.105, 4.55, 8.109], [6.341, 0.931, 7.735], [5.142, 10.432, 9.976], [0.314, 2.493, 8.469], [7.405, 8.448, 8.314], [1.998, 1.52, 12.077], [0.814, 1.424, 7.379], [8.409, 8.034, 5.487], [5.873, 8.886, 7.925], [4.68, 5.238, 10.273], [0.693, 5.272, 7.063], [5.115, 10.396, 11.601], [5.516, 1.395, 12.131], [3.574, 0.929, 6.27], [9.287, 2.164, 8.862], [5.268, 2.781, 9.929], [3.861, 0.274, 7.746], [3.615, 10.019, 12.09], [2.281, 0.068, 5.758], [0.496, 9.473, 9.414], [2.553, 4.99, 13.042], [10.384, 5.037, 12.128], [4.302, 8.454, 14.156], [0.976, 6.603, 9.822], [8.976, 1.18, 10.145], [7.31, 5.168, 12.587], [2.102, 10.444, 11.768], [7.872, 6.982, 7.81], [10.147, 10.115, 5.708], [5.003, 0.852, 5.472], [6.208, 9.296, 12.089], [0.196, 7.998, 9.946], [0.218, 3.897, 7.728], [6.293, 2.419, 11.13], [0.928, 9.774, 12.691], [9.927, 5.966, 6.292], [1.153, 6.205, 8.291], [4.849, 7.69, 10.741], [7.592, 0.254, 5.482], [1.732, 10.132, 10.226], [3.555, 4.084, 8.236], [7.445, 1.485, 10.471], [3.711, 6.052, 12.617], [2.805, 0.457, 18.72], [1.483, 2.855, 11.371], [6.264, 4.364, 6.477], [3.907, 6.422, 11.027], [9.617, 10.273, 9.686], [0.04, 5.545, 10.6], [4.898, 4.13, 9.149], [0.137, 3.442, 12.067], [6.743, 2.852, 6.027], [3.355, 4.049, 6.61], [2.602, 3.966, 11.75], [0.94, 9.397, 7.86], [4.732, 4.597, 5.922], [8.635, 9.6, 6.009], [7.379, 8.311, 9.944], [4.65, 9.562, 23.712], [5.208, 8.659, 16.744], [9.996, 2.719, 19.886], [4.072, 2.64, 19.271], [2.24, 6.392, 18.106], [7.418, 0.815, 25.472], [2.121, 9.56, 23.506], [0.878, 2.562, 25.095], [7.418, 7.818, 25.484], [3.783, 0.163, 16.103], [7.418, 4.311, 25.478], [4.975, 4.316, 25.521], [5.04, 4.303, 18.504], [4.975, 7.81, 25.523], [4.654, 2.564, 23.707], [7.516, 8.734, 18.377], [9.436, 0.158, 19.348], [1.054, 9.842, 20.387], [3.684, 4.213, 21.9], [3.059, 7.196, 16.264], [6.123, 2.563, 25.101], [9.897, 9.561, 23.715], [0.734, 1.126, 19.068], [7.979, 0.339, 16.851], [5.939, 10.135, 21.789], [4.976, 0.814, 25.523], [7.37, 6.071, 23.523], [6.122, 9.562, 25.104], [0.924, 4.671, 21.71], [5.045, 9.177, 20.432], [7.42, 0.37, 19.082], [0.873, 6.063, 25.097], [0.33, 2.726, 21.713], [9.686, 9.685, 21.152], [7.659, 9.703, 20.822], [3.535, 7.812, 23.992], [6.118, 6.063, 25.104], [9.572, 0.951, 22.014], [0.526, 10.273, 17.366], [8.782, 7.814, 24.006], [3.439, 5.377, 19.482], [7.368, 9.564, 23.519], [8.092, 3.647, 19.97], [4.652, 6.064, 23.704], [10.231, 4.316, 25.526], [8.763, 9.552, 12.91], [2.172, 7.816, 25.47], [9.777, 1.005, 14.62], [9.898, 6.066, 23.711], [2.581, 5.818, 21.267], [3.033, 9.243, 20.283], [4.077, 0.75, 21.884], [3.538, 4.314, 23.989], [8.76, 5.432, 19.534], [3.692, 4.96, 17.045], [2.125, 2.565, 23.506], [6.066, 3.98, 20.273], [2.172, 4.309, 25.463], [4.657, 2.579, 21.127], [3.54, 0.813, 23.99], [8.786, 4.314, 24.004], [10.232, 0.814, 25.524], [9.901, 2.566, 23.712], [0.877, 9.56, 25.096], [1.07, 6.43, 19.933], [8.789, 0.814, 24.001], [2.172, 0.81, 25.46], [0.496, 7.376, 17.371], [9.897, 5.939, 21.039], [2.122, 6.069, 23.51], [10.229, 7.811, 25.528], [7.374, 2.568, 23.517], [9.89, 0.128, 13.006], [4.994, 2.689, 17.026], [5.704, 6.456, 18.576], [6.842, 6.577, 11.943], [2.476, 4.019, 16.238], [2.732, 4.227, 14.455], [10.152, 2.167, 17.248], [6.359, 1.354, 20.804], [9.664, 1.235, 11.653], [6.794, 5.032, 14.137], [8.939, 4.17, 21.836], [6.88, 4.51, 17.419], [1.721, 1.897, 20.663], [8.938, 1.6, 16.158], [4.098, 1.23, 17.577], [9.387, 7.744, 21.791], [1.21, 4.856, 16.876], [7.226, 6.774, 16.213], [3.121, 7.729, 21.719], [1.744, 9.095, 15.172], [7.846, 2.9, 15.534], [9.258, 5.123, 15.908], [5.472, 0.35, 18.217], [2.39, 2.457, 16.881], [2.936, 8.13, 18.736], [3.574, 8.761, 15.622], [6.431, 7.661, 17.542], [7.62, 4.84, 15.828], [0.357, 8.831, 16.377], [9.383, 8.799, 15.548], [7.688, 2.258, 18.603]]}, "structure_after_r2SCAN": {"cell_angstrom": [10.5, 10.5, 31.0], "elements": "O O O O Si O O Si Si Si O O Si O O O O Si Si O O O O O Si Si O Si O O O O O Si Si Si O Si Si Si Si O O O O O O Si O O O O O O O O O O Si Si Si O O Si O O Si O O O Si O O O O O Hf O O Hf O O O O Hf O O O O O O O Hf O Hf O Hf O O Hf O O Hf Hf Hf Hf O Hf Hf O O Hf O O Hf O O O O O O Hf Hf O Hf O O O O O Hf Hf Hf O O Hf O Hf O O Hf O O O V O O O V O O O O O O O O Mo Mo O O O O O O O O O O Mo Mo Mo Mo O O", "tags": "1011010000011000100100010110010101111111100011011001010111101110100100012111122221221221111122111222111211122112121221212111211212122222122112221111111111111111111111111111111", "positions_angstrom": [[2.502, 6.79, 10.439], [8.428, 9.501, 7.619], [1.277, 2.576, 9.777], [1.162, 5.62, 13.086], [6.46, 1.243, 6.142], [6.879, 3.834, 11.826], [7.334, 5.438, 5.859], [0.918, 10.482, 6.656], [5.293, 10.36, 8.387], [8.407, 6.592, 6.317], [3.147, 2.494, 6.225], [9.0, 5.274, 12.64], [6.454, 7.976, 11.193], [2.041, 4.934, 6.195], [6.105, 4.55, 8.109], [6.341, 0.931, 7.735], [5.135, 10.468, 9.966], [0.314, 2.493, 8.469], [7.405, 8.448, 8.314], [2.076, 1.484, 12.046], [0.814, 1.424, 7.379], [8.409, 8.034, 5.487], [5.873, 8.886, 7.925], [4.708, 5.266, 10.249], [0.693, 5.272, 7.063], [5.156, 10.426, 11.586], [5.526, 1.427, 12.131], [3.574, 0.929, 6.27], [9.287, 2.164, 8.862], [5.295, 2.8, 9.943], [3.861, 0.274, 7.746], [3.682, 9.981, 12.112], [2.281, 0.068, 5.758], [0.524, 9.467, 9.422], [2.652, 4.928, 13.04], [10.486, 5.007, 12.141], [5.193, 8.426, 14.034], [1.029, 6.612, 9.824], [9.009, 1.177, 10.158], [7.392, 5.199, 12.573], [2.159, 10.4, 11.768], [7.872, 6.982, 7.81], [10.147, 10.115, 5.708], [5.003, 0.852, 5.472], [6.321, 9.381, 12.0], [0.22, 7.989, 9.953], [0.218, 3.897, 7.728], [6.324, 2.449, 11.145], [0.982, 9.738, 12.677], [9.927, 5.966, 6.292], [1.153, 6.205, 8.291], [4.904, 7.708, 10.788], [7.592, 0.254, 5.482], [1.788, 10.094, 10.222], [3.555, 4.084, 8.236], [7.486, 1.514, 10.51], [3.771, 6.033, 12.614], [3.664, 0.439, 18.552], [1.54, 2.818, 11.36], [6.264, 4.364, 6.477], [3.952, 6.44, 11.031], [9.648, 10.275, 9.671], [0.161, 5.52, 10.622], [4.898, 4.13, 9.149], [0.216, 3.411, 12.088], [6.743, 2.852, 6.027], [3.355, 4.049, 6.61], [2.673, 3.927, 11.732], [0.94, 9.397, 7.86], [4.732, 4.597, 5.922], [8.635, 9.6, 6.009], [7.421, 8.308, 9.932], [5.482, 9.626, 23.388], [5.897, 8.78, 16.666], [10.749, 2.825, 19.463], [4.874, 2.67, 19.119], [2.906, 6.48, 17.885], [8.25, 0.879, 25.148], [2.952, 9.624, 23.182], [1.71, 2.626, 24.77], [8.25, 7.882, 25.16], [4.49, 0.232, 15.903], [8.25, 4.374, 25.154], [5.807, 4.38, 25.196], [5.675, 4.359, 18.278], [5.807, 7.874, 25.199], [5.486, 2.628, 23.383], [8.281, 8.684, 18.241], [10.264, 0.235, 19.037], [1.867, 9.847, 20.1], [4.533, 4.297, 21.582], [3.828, 7.262, 16.079], [6.955, 2.626, 24.777], [10.729, 9.625, 23.391], [1.569, 1.243, 18.655], [8.668, 0.156, 16.65], [6.771, 10.152, 21.467], [5.808, 0.878, 25.199], [8.201, 6.134, 23.199], [6.954, 9.626, 24.78], [1.686, 4.713, 21.412], [5.878, 9.225, 20.095], [8.257, 0.312, 18.81], [1.705, 6.126, 24.773], [1.028, 2.783, 21.334], [10.538, 9.741, 20.854], [8.499, 9.717, 20.54], [4.367, 7.876, 23.668], [6.95, 6.127, 24.78], [10.341, 1.02, 21.677], [1.434, 10.264, 17.078], [9.614, 7.878, 23.681], [4.133, 5.415, 19.204], [8.2, 9.628, 23.195], [8.907, 3.791, 19.443], [5.484, 6.128, 23.38], [11.062, 4.38, 25.201], [8.758, 9.622, 12.989], [3.004, 7.879, 25.146], [9.943, 1.172, 14.483], [10.73, 6.13, 23.387], [3.347, 5.868, 21.013], [3.827, 9.299, 20.043], [4.95, 0.816, 21.571], [4.37, 4.377, 23.665], [9.586, 5.585, 19.179], [4.182, 4.926, 16.801], [2.957, 2.629, 23.182], [6.91, 4.011, 19.931], [3.004, 4.373, 25.139], [5.614, 2.659, 20.924], [4.372, 0.876, 23.665], [9.618, 4.378, 23.68], [11.063, 0.878, 25.199], [10.733, 2.63, 23.387], [1.709, 9.624, 24.772], [1.815, 6.538, 19.7], [9.62, 0.877, 23.677], [3.003, 0.874, 25.136], [1.242, 7.422, 16.945], [10.651, 6.006, 20.768], [2.954, 6.133, 23.186], [11.061, 7.874, 25.204], [8.206, 2.632, 23.193], [9.954, 0.127, 13.023], [5.573, 2.819, 16.771], [6.358, 6.478, 18.365], [6.92, 6.614, 11.955], [2.891, 3.943, 16.238], [2.908, 4.137, 14.436], [10.852, 2.137, 16.886], [7.237, 1.369, 20.441], [9.743, 1.213, 11.635], [6.975, 5.077, 14.157], [9.672, 4.217, 21.421], [7.629, 4.566, 17.354], [2.414, 1.918, 20.335], [9.328, 1.7, 16.183], [4.847, 1.28, 17.385], [10.183, 7.813, 21.506], [1.702, 4.808, 16.947], [7.836, 6.817, 16.04], [3.973, 7.765, 21.441], [2.572, 9.118, 14.808], [8.188, 2.951, 15.393], [9.778, 5.087, 15.496], [6.293, 0.499, 17.942], [2.921, 2.405, 17.057], [3.682, 8.154, 18.524], [4.365, 8.809, 15.423], [7.115, 7.71, 17.388], [8.135, 4.827, 15.633], [1.167, 8.915, 15.997], [10.196, 9.005, 15.159], [8.537, 2.245, 18.046]]}, "run_times": ["melt and quench of 2 cells with the learned potential PET-MAD, 64 runs (175 atoms): 3,344 to 6,126 s each on 4 vCPUs (AMD EPYC, Intel Xeon).", "r²SCAN relaxation, 128 runs (175 atoms): 108 to 1,922 s each on 16 vCPUs (AMD EPYC, Intel Xeon).", "HSE06 single point, 3 runs (175 atoms): 608 to 1,364 s each on 16 vCPUs (AMD EPYC, Intel Xeon)."]}